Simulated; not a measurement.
{"layers_of": "(CH3)3CN", "formula": "C4H9N", "series": "Only the coverage changes.", "face": "Mo(111)", "about": "Part of a network of reactions for the thermal atomic layer deposition of Mo on itself. The slab was cut from the crystal at rev-vdW-DF2's lattice (a = 3.149 Å), and is 9.7 Å thick, with its lowest 50% of atoms held. In rev-vdW-DF2 its surface energy is 8% above that of the lowest face that was tried, (110). In rev-vdW-DF2's tests of this slab with Cl, CO and an adatom, a finer k-mesh than the energies' moved an energy of adsorption by up to 0.03 eV (1.5%), a wider cell (where the site was the same) by 0.010 eV (0.6%), and more held layers by 0.06 eV (3.7%), where the percentages are of those energies' mean size.", "method": "Plane-wave PAW DFT in our DFT code. rev-vdW-DF2 made the structures and vibrations, from starts that learned potentials proposed, and r²SCAN+rVV10, optB88-vdW and RPBE are single points on those structures. optB88-vdW is close kin to rev-vdW-DF2, so their agreement shows little. RPBE has no dispersion, so it binds large fragments too weakly, to the slab and to each other. A star marks what is adsorbed. Energies are electronic, with no zero-point energy unless they say so. PET-MAD ran with D3 dispersion. The slab is Mo84, with its lowest 42 atoms held, in a cell of 1.20 nm² by 30 Å, with a dipole correction. Its k-mesh is 2×2 shifted for structures and 3×3 shifted for energies, which are extrapolated from a Gaussian smearing of 0.2 eV. Each energy had a search for lower electronic states. rev-vdW-DF2's also tested for a magnet, and the other methods have spin only where it found one. Each layer is the lowest that was found with every copy whole and touching the slab, and with no atom of the slab over about 1.8 Å from its site. It has to repeat with the cell, so an order that doesn't fit is missed. Copies may not come within bonding distance, of about 1.25 single bonds, except by metal, Si or B atoms, or as bare P. Nothing here tests a layer against breaking up, or against a compound of the film. The cell holds only a few copies, and some counts can't pack evenly in it. So where the binding jumps, and by how much, depends on the cell as well as on the ligand. ", "known_errors": ["Against 9 binding energies of H, O and small molecules on Ru, Rh and Ir, derived from measurements, the mean absolute error was 0.33 eV (29% of the mean size) in rev-vdW-DF2, 0.49 (43%) in r²SCAN+rVV10, 0.33 (29%) in optB88-vdW and 0.29 (25%) in RPBE. In rev-vdW-DF2, all of them were too strong. RPBE's error is mostly that of NH₃ and two alkanes, which it binds too weakly or not at all. In rev-vdW-DF2, 7 differences between them of over 0.2 eV (0.61 on average) were 25% off, and 100% had the right sign. So rev-vdW-DF2 missed our pass mark (0.2 eV and 25%, with differences under 50% off and 85% right in sign). Trends between faces are barely tested. No measured case had a halogen, a precursor or a large ligand, or was on Mo or a compound.", "Against the 7 densest layers seen in vacuum on Ru and Rh, the mean absolute error was 0.10 of a layer (17% of the mean size) in rev-vdW-DF2, 0.14 (23%) in r²SCAN+rVV10, 0.10 (17%) in optB88-vdW and 0.08 (14%) in RPBE. Ours end where one more molecule binds by under 30 kT, partly at assumed temperatures, and Cl's and Br's were 56% and 31% too dense in rev-vdW-DF2, though slow sticking may limit the measured ones. Against 2 measured falls of binding with coverage on Ru, the mean absolute error was 0.18 eV (41% of the mean size) in rev-vdW-DF2, 0.15 (34%) in r²SCAN+rVV10, 0.18 (40%) in optB88-vdW and 0.07 (16%) in RPBE. So rev-vdW-DF2 met our pass mark (20% in the layers, and 0.2 eV and 50% in the falls). No measured case was of a large ligand, or on Mo or a compound.", "For 42 random fragments and faces, a search twice as long from another seed differed by 0.010 eV a copy on average over 216 counts (4% of their mean change with coverage), and 0.24 at worst, where no atom of the slab had moved by over 0.8 Å. Where one had, it was 0.037 eV a copy on average over 69 counts (11% of their mean change with coverage), and 0.23 at worst.", "In 54 random cases with no spin in the narrower cells, VASP's r²SCAN+rVV10 gave the changes in a copy's mean energy with coverage within 0.011 eV of this program's on average (2.4% of their mean size), and 0.05 eV at worst."], "search": "At each count the learned potential PET-MAD began 48 to 112 relaxations, of ordered and random arrangements and of changes to the lowest. Another learned potential also ranked the lowest, with short anneals. DFT relaxed up to 5 of each count, and a lower one may exist.", "reaction": "4 CH4(g) + NH3(g) → (CH3)3CN* + 5 H2(g)", "how_to_read": "A further copy's energy is the mean for those added since the row before. Structures have z from the clean slab's highest atom, and leave out H. Distances between copies leave out H.", "clean_face_in_rev-vdW-DF2": {"sides_Å": [[11.78, 0.0], [-5.89, 10.2]], "repeats_of_its_smallest_cell": 7, "work_function_eV": 4.27, "highest_atoms_Å": "Mo 2.52 6.31 -1.44; Mo 5.88 3.40 -1.44; Mo 9.25 0.48 -1.44; Mo -1.69 4.86 -1.44; Mo 1.68 1.94 -1.44; Mo -0.85 9.23 -1.44; Mo 6.72 7.77 -1.44; Mo -0.01 6.80 -0.72; Mo 3.36 3.88 -0.72; Mo 6.73 0.97 -0.72; Mo 7.57 5.34 -0.72; Mo -0.85 2.43 -0.72; Mo -3.37 9.71 -0.72; Mo 4.20 8.26 -0.72; Mo 1.67 8.74 0.00; Mo 5.04 5.83 0.00; Mo 8.41 2.91 0.00; Mo -2.53 7.28 0.00; Mo 0.83 4.37 0.00; Mo 4.20 1.45 0.00; Mo -0.01 0.00 0.00"}, "layers": [{"copies": 1, "per_nm²": 0.8, "each_further_copy_eV": {"rev-vdW-DF2": 1.4, "r²SCAN+rVV10": 1.61, "optB88-vdW": 1.36, "RPBE": 3.45, "range": "2.09 eV, 107% of their mean size (0.25 eV without RPBE)", "signs": "agree"}, "in_rev-vdW-DF2": {"copies_by_their_bonds": {"N to 4 Mo": 1}, "bonds_to_the_slab_Å": {"N–Mo": "2.13 to 2.25"}, "mean_bader_charge_e": -1.01, "work_function_eV": 3.66, "largest_move_of_a_slab_atom_Å": 0.25, "structure_Å": "C 3.99 4.75 2.85; C 2.76 5.39 2.19; C 1.50 4.67 2.68; C 2.67 6.87 2.59; N 2.89 5.26 0.69"}}, {"copies": 2, "per_nm²": 1.7, "each_further_copy_eV": {"rev-vdW-DF2": 1.54, "r²SCAN+rVV10": 1.8, "optB88-vdW": 1.33, "RPBE": 3.02, "range": "1.69 eV, 88% of their mean size (0.47 eV without RPBE)", "signs": "agree"}, "mean_of_all_copies_eV": {"rev-vdW-DF2": 1.47, "r²SCAN+rVV10": 1.71, "optB88-vdW": 1.35, "RPBE": 3.23}, "in_rev-vdW-DF2": {"copies_by_their_bonds": {"N to 2 Mo": 2}, "bonds_to_the_slab_Å": {"N–Mo": "1.99 to 2.01"}, "to_the_nearest_other_copy_Å": "3.94", "mean_bader_charge_e": -0.88, "work_function_eV": 3.45, "largest_move_of_a_slab_atom_Å": 0.14, "structure_Å": "C 5.55 6.80 3.35; C 4.73 7.85 2.58; C 5.45 9.21 2.63; C 3.33 7.99 3.20; N 4.58 7.44 1.19; C 5.11 2.44 3.20; C 6.14 1.46 2.60; C 6.04 0.11 3.34; C 7.54 2.05 2.74; N 5.83 1.23 1.20"}}, {"copies": 3, "per_nm²": 2.5, "each_further_copy_eV": {"rev-vdW-DF2": 1.47, "r²SCAN+rVV10": 1.6, "optB88-vdW": 1.5, "RPBE": 4.28, "range": "2.81 eV, 127% of their mean size (0.13 eV without RPBE)", "signs": "agree"}, "mean_of_all_copies_eV": {"rev-vdW-DF2": 1.47, "r²SCAN+rVV10": 1.67, "optB88-vdW": 1.4, "RPBE": 3.58}, "in_rev-vdW-DF2": {"copies_by_their_bonds": {"C to 1 Mo; N to 4 Mo": 2, "N to 2 Mo": 1}, "bonds_to_the_slab_Å": {"C–Mo": "2.57 to 2.60", "N–Mo": "2.00 to 2.37"}, "to_the_nearest_other_copy_Å": "3.54 to 3.59", "mean_bader_charge_e": -1.02, "work_function_eV": 2.83, "largest_move_of_a_slab_atom_Å": 0.21, "structure_Å": "C 6.93 1.32 2.83; C 6.04 2.37 2.13; C 4.59 1.99 2.48; C 6.26 3.78 2.67; N 6.33 2.34 0.64; C 5.07 6.99 3.54; C 4.43 8.00 2.57; C 5.21 9.32 2.62; C 2.97 8.25 2.99; N 4.46 7.49 1.21; C -2.00 5.56 2.41; C -1.25 4.26 2.09; C -1.75 3.13 2.99; C 0.23 4.49 2.46; N -1.44 3.86 0.63"}}, {"copies": 4, "per_nm²": 3.3, "each_further_copy_eV": {"rev-vdW-DF2": 1.8, "r²SCAN+rVV10": 2.06, "optB88-vdW": 1.53, "RPBE": 3.83, "range": "2.30 eV, 100% of their mean size (0.53 eV without RPBE)", "signs": "agree"}, "mean_of_all_copies_eV": {"rev-vdW-DF2": 1.55, "r²SCAN+rVV10": 1.77, "optB88-vdW": 1.43, "RPBE": 3.65}, "in_rev-vdW-DF2": {"copies_by_their_bonds": {"C to 1 Mo; N to 2 Mo": 1, "C to 1 Mo; H to 1 Mo; N to 2 Mo": 1, "N to 2 Mo": 1, "C to 1 Mo; N to 4 Mo": 1}, "bonds_to_the_slab_Å": {"C–Mo": "2.56 to 2.68", "H–Mo": "2.16", "N–Mo": "2.00 to 2.27"}, "to_the_nearest_other_copy_Å": "3.43 to 3.57", "mean_bader_charge_e": -0.95, "work_function_eV": 2.88, "largest_move_of_a_slab_atom_Å": 0.22, "structure_Å": "C 4.04 6.54 3.56; C 3.74 7.69 2.59; C 4.27 9.01 3.17; C 2.21 7.84 2.48; N 4.31 7.44 1.26; C -2.13 4.47 3.14; C -1.21 3.39 2.54; C -1.09 2.20 3.50; C 0.19 4.02 2.42; N -1.70 2.94 1.22; C -1.89 8.72 3.34; C -3.26 8.86 2.66; C -4.14 7.67 3.08; C -3.96 10.16 3.08; N -3.09 8.82 1.21; C 7.05 1.78 2.88; C 6.06 2.64 2.09; C 4.65 2.20 2.52; C 6.19 4.12 2.42; N 6.29 2.41 0.61"}}, {"copies": 5, "per_nm²": 4.2, "each_further_copy_eV": {"rev-vdW-DF2": 3.51, "r²SCAN+rVV10": 3.75, "optB88-vdW": 3.33, "RPBE": 6.22, "range": "2.89 eV, 69% of their mean size (0.42 eV without RPBE)", "signs": "agree"}, "mean_of_all_copies_eV": {"rev-vdW-DF2": 1.94, "r²SCAN+rVV10": 2.16, "optB88-vdW": 1.81, "RPBE": 4.16}, "in_rev-vdW-DF2": {"copies_by_their_bonds": {"N to 2 Mo": 2, "N to 1 Mo": 1, "H to 1 Mo (×2); N to 4 Mo": 1, "C to 1 Mo; N to 2 Mo": 1}, "bonds_to_the_slab_Å": {"C–Mo": "2.62", "H–Mo": "2.13", "N–Mo": "1.81 to 2.22"}, "to_the_nearest_other_copy_Å": "3.06 to 3.17", "mean_bader_charge_e": -0.89, "work_function_eV": 2.96, "largest_move_of_a_slab_atom_Å": 0.33, "structure_Å": "C 4.95 5.51 4.53; C 5.40 6.53 3.46; C 6.92 6.73 3.67; C 4.64 7.85 3.74; N 5.16 6.15 2.08; C -1.99 3.34 3.69; C -1.32 2.45 2.61; C -1.59 1.00 3.03; C 0.16 2.83 2.63; N -1.80 2.62 1.22; C 6.34 1.20 2.68; C 6.02 2.54 2.00; C 4.61 3.01 2.37; C 6.99 3.59 2.48; N 6.19 2.37 0.49; C -2.98 10.99 3.70; C -3.19 10.00 2.54; C -2.40 8.75 2.91; C -4.69 9.72 2.47; N -2.77 10.42 1.20; C 1.17 8.01 2.46; C 0.76 6.53 2.56; C 1.95 5.78 3.16; C -0.43 6.36 3.53; N 0.44 6.04 1.22"}}, {"copies": 6, "per_nm²": 5.0, "each_further_copy_eV": {"rev-vdW-DF2": 6.94, "r²SCAN+rVV10": 7.26, "optB88-vdW": 6.88, "RPBE": 10.0, "range": "3.12 eV, 40% of their mean size (0.38 eV without RPBE)", "signs": "agree"}, "mean_of_all_copies_eV": {"rev-vdW-DF2": 2.78, "r²SCAN+rVV10": 3.01, "optB88-vdW": 2.66, "RPBE": 5.13}, "in_rev-vdW-DF2": {"copies_by_their_bonds": {"C to 1 Mo; H to 1 Mo; N to 3 Mo": 2, "N to 1 Mo": 2, "N to 2 Mo": 1, "H to 1 Mo (×3); N to 4 Mo": 1}, "bonds_to_the_slab_Å": {"C–Mo": "2.54 to 2.56", "H–Mo": "1.99 to 2.14", "N–Mo": "1.83 to 2.23"}, "to_the_nearest_other_copy_Å": "2.91 to 3.01", "mean_bader_charge_e": -0.89, "work_function_eV": 2.99, "largest_move_of_a_slab_atom_Å": 0.66, "structure_Å": "C 6.76 1.57 2.79; C 6.40 2.82 1.99; C 5.31 3.74 2.55; C 7.63 3.72 2.08; N 6.00 2.33 0.63; C -0.07 3.52 2.19; C -0.81 2.21 2.34; C 0.26 1.20 2.72; C -1.76 2.43 3.55; N -1.41 1.79 1.06; C -0.71 8.49 2.97; C -0.69 7.00 2.59; C 0.68 6.35 2.84; C -1.74 6.29 3.46; N -1.00 6.91 1.16; C 6.85 6.62 3.09; C 6.77 7.52 1.84; C 5.36 8.06 1.93; C 7.79 8.63 1.99; N 6.99 6.86 0.51; C 4.64 1.57 4.79; C 3.38 1.49 3.89; C 2.65 0.29 4.57; C 2.63 2.83 4.16; N 3.61 1.33 2.41; C 1.62 8.70 4.74; C 2.73 8.54 3.66; C 3.70 9.68 4.02; C 3.35 7.12 3.97; N 2.34 8.70 2.24"}}, {"copies": 7, "per_nm²": 5.8, "mean_of_all_copies_eV": {"rev-vdW-DF2": 3.47, "r²SCAN+rVV10": 3.72, "optB88-vdW": 3.37, "RPBE": 5.99}, "in_rev-vdW-DF2": {"copies_by_their_bonds": {"C to 1 Mo; H to 1 Mo (×2); N to 2 Mo": 2, "N to 1 Mo": 2, "H to 1 Mo; N to 4 Mo": 1, "N to 2 Mo": 1, "C to 1 Mo; C to 2 Mo; H to 2 Mo (×2); N to 4 Mo": 1}, "bonds_to_the_slab_Å": {"C–Mo": "2.54 to 2.61", "H–Mo": "1.90 to 2.16", "N–Mo": "1.85 to 2.28"}, "to_the_nearest_other_copy_Å": "2.76 to 3.04", "mean_bader_charge_e": -0.89, "work_function_eV": 2.97, "largest_move_of_a_slab_atom_Å": 1.08, "structure_Å": "C -3.20 10.24 2.52; C -1.86 9.70 2.14; C -0.89 10.73 2.65; C -1.41 8.48 2.94; N -1.90 9.54 0.62; C 5.33 7.03 2.49; C 6.69 6.36 2.41; C 7.04 5.77 3.83; C 7.77 7.33 2.09; N 6.61 5.49 1.22; C 2.99 7.03 4.98; C 1.68 7.56 4.28; C 1.18 8.69 5.22; C 0.65 6.43 4.56; N 1.84 7.96 2.79; C 7.18 2.76 1.99; C 7.79 1.39 2.24; C 7.54 1.10 3.72; C 9.28 1.39 2.11; N 7.39 0.37 1.21; C 2.85 5.03 2.43; C 3.52 3.68 2.59; C 2.72 2.85 3.60; C 4.83 3.92 3.34; N 3.67 3.10 1.23; C -0.30 5.81 1.65; C -0.92 4.43 1.85; C -2.08 4.61 2.83; C 0.06 3.43 2.42; N -1.31 3.92 0.50; C 6.67 9.06 4.64; C 5.75 10.09 3.87; C 4.32 9.73 4.31; C 6.02 11.40 4.66; N 5.83 10.16 2.36"}}], "denser_layers": "The search stopped once further copies bound over 3.5 eV more weakly than a lone one on PET-MAD. Beyond 5 in the cell further copies bind over 3.5 eV more weakly than a lone one in rev-vdW-DF2, so those rows are forced packings. A real layer may saturate well before that, or take up more by rebuilding the face further.", "whether_the_methods_agree_on_further_copies": {"margin_eV": 0.05, "on_each_member's_sign": {"agree": 6, "disagree": 0}, "on_each_pair's_order": {"agree": 11, "disagree": 3, "too_close_to_tell": 1}}, "doubts": ["Some of these results are doubtful; see the notes after them."], "notes_on_the_results": {"doubts": ["With 7 in the cell, atoms of the slab move by up to 1.1 Å, which the listed structures don't show. So those energies include a lifting of atoms or a rebuilding of the face, which wasn't searched for itself. They can lie several eV a cell above the lowest, so no further copy's energy is listed between such a row and the next."]}, "run_times": ["a search for a fragment's layers with the learned potential PET-MAD (182 atoms): 2,925 s on 16 vCPUs (AMD EPYC).", "anneals by molecular dynamics, and relaxations with a learned potential, and not DFT, 7 runs (98 to 182 atoms): 111 to 130 s each on one shared H100.", "relaxations with a learned potential, and not DFT, 7 runs (98 to 182 atoms): 2 to 4 s each on one shared H100.", "rev-vdW-DF2 relaxation of a slab in our DFT code, 31 runs (84 to 182 atoms): 71 to 1,202 s each on 16 vCPUs (AMD EPYC, Intel Xeon).", "rev-vdW-DF2 single point on a slab in our DFT code, with a search for lower electronic states, 9 runs (84 to 182 atoms): 34 to 1,094 s each on 16 vCPUs (AMD EPYC, Intel Xeon).", "r²SCAN+rVV10 single point on a slab in our DFT code, with a search for lower electronic states, 8 runs (84 to 182 atoms): 264 to 597 s each on 16 vCPUs (AMD EPYC, Intel Xeon).", "optB88-vdW single point on a slab in our DFT code, with a search for lower electronic states, 8 runs (84 to 182 atoms): 146 to 391 s each on 16 vCPUs (AMD EPYC, Intel Xeon).", "RPBE single point on a slab in our DFT code, with a search for lower electronic states, 8 runs (84 to 182 atoms): 67 to 242 s each on 16 vCPUs (AMD EPYC, Intel Xeon)."]}